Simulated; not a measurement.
{"material": "amorphous SiO₂/largely crystalline HfO₂ with an oxide layer of 75% Yb and 25% Be", "family": "dipole layers between amorphous silica and largely crystalline hafnia", "design": {"dopant": "Be", "codopant": "Yb", "share": 75}, "added_cations_1e14_per_cm2": {"Be": 1.81, "Yb": 5.44}, "method": "Learned potentials made this structure. NEP89 quenched the two films, and PET-MAD relaxed them, and then, with every mass set to 25 u, melted the middle of the stack at 5000 K, held it at 3200 K for 4.5 ps, cooled it to 1400 K in 9 ps and then to 100 K, and relaxed it. r²SCAN in VASP at 420 eV (PAW, Γ point, dipole correction) then relaxed it for up to 12 steps, towards 0.12 eV/Å. Atoms tagged 0 stayed where the potentials put them, and those tagged 2 moved as one body. A threshold shift is the vacuum step of a blank, which is the same stack with a layer of HfO₂, less this stack's. The learned potential is poor for open 4f shells, so it melted Lu in place of Yb, and only the DFT relaxation tells the two apart. There Yb is trivalent, with its 4f electrons held in the core, so their levels are left out of the gap. Our DFT code has no PAW file of Eu, Gd or Yb with 4f in the core, so VASP calculated these cells. The undoped ones are our DFT code's.", "check_against_measurements": "This method missed its check: for six elements, differences between mean shifts were 0.32 V off, where 0.25 was allowed and predicting no change gives 0.44. That supports a large change's direction, and not its size. The other quantities are unchecked. No measured shift was compared for Be. No measured shift was compared for Yb.", "limits": "There is no silicon channel, gate metal or fixed charge, and the layer was put at the interface by hand. The potentials have no explicit long-range electrostatics. PET-MAD's energies favour large dipoles more than r²SCAN's do, so it probably exaggerates differences between layers. The slab's free faces can set its gap. The melt's height is fixed by an assumed volume for each oxide, which the added thickness mostly repeats.", "note": "This is one small glass. Its step scatters from glass to glass by 0.6 to 1.2 V, depending on the layer, so only the mean of many is a prediction. A state's shares are of its weight inside VASP's PAW spheres, and another division would give other shares.", "zero_of_the_shifts": "The blank only adds HfO₂ to HfO₂, which should shift nothing, yet its vacuum step lies 0.26 ± 0.05 V from that of the stack with no layer, for an unknown cause. So the zero of these shifts is unsure by about that much, and those from the blank were mostly more negative than the measured ones.", "threshold_shift_of_all_cells_V": {"mean": -0.31, "standard_error": 0.082, "cells": 125, "mean_from_the_stack_with_no_layer": -0.051}, "r2SCAN": {"vacuum_step_hafnia_less_silica_eV": -1.206, "slab_gap_eV": 4.167, "highest_filled_state_shares": {"Si": 0.0, "O": 0.93, "Hf": 0.03, "Yb": 0.03, "Be": 0.01}, "lowest_empty_state_shares": {"Si": 0.02, "O": 0.24, "Hf": 0.46, "Yb": 0.28, "Be": 0.0}, "threshold_shift_V": -0.061, "largest_force_left_eV_per_angstrom": 0.845, "dopants": {"Be": {"effective_coordination_number": 3.24, "oxygen_bond_angstrom": 1.605, "share_of_its_oxygens_on_Si": 0.33, "share_of_its_oxygens_on_Hf": 0.67}, "Yb": {"effective_coordination_number": 4.79, "oxygen_bond_angstrom": 2.163, "share_of_its_oxygens_on_Si": 0.58, "share_of_its_oxygens_on_Hf": 0.58}}, "Si_O_Si_bridges": 41, "oxygens_on_one_Si": 14, "O_O_bonds": 0}, "structure_from_the_learned_potentials": {"cell_angstrom": [10.5, 10.5, 29.0], "elements": "Si O Si O O O O O O Si O O Si O O O Si O O O Si O O O Si O O O O O Si O Si Si Si Si Si Si O O O O O Si Si O O O Si O O Si O Si Si O O Si O Si O O O O Si O O O O O Si O O O O Hf O O O O Hf O O Hf O Hf Hf O O O O O Hf O Hf O Hf O Hf Hf Hf O Hf O Hf O Hf O Hf O O Hf O O Hf O Hf O O O O O O Hf Hf Hf Hf O O O O Hf O O O O O O O O O Hf O O O O Yb O O Yb O Yb O Yb O O O Be Yb O O Be Yb", "tags": "1101011001111011100000001111101011110001110010010010100110011011100100011222211212221212111121121112121222112221121122111211122112222222111122121111111111111111111", "positions_angstrom": [[0.159, 4.711, 14.743], [4.592, 0.173, 14.307], [9.562, 9.841, 6.731], [0.979, 5.937, 10.978], [8.583, 8.67, 6.123], [0.413, 1.45, 12.033], [2.974, 1.466, 12.355], [3.155, 3.699, 8.286], [9.185, 4.072, 6.026], [2.508, 5.587, 11.439], [3.882, 8.663, 10.414], [10.478, 8.101, 12.079], [7.822, 7.441, 9.836], [2.905, 9.26, 8.019], [1.328, 8.262, 9.826], [6.151, 3.521, 10.282], [2.57, 9.255, 9.612], [1.441, 1.63, 7.722], [7.373, 2.01, 6.206], [2.531, 6.176, 7.736], [7.741, 3.559, 6.657], [5.068, 5.57, 8.016], [2.299, 7.861, 5.796], [6.284, 1.317, 8.477], [3.175, 0.232, 13.439], [1.567, 2.73, 10.065], [9.42, 7.18, 9.809], [5.375, 5.126, 12.192], [8.085, 1.821, 10.46], [8.574, 0.166, 7.748], [6.976, 8.793, 12.51], [7.752, 3.458, 8.313], [3.938, 8.196, 11.974], [7.063, 2.469, 9.413], [7.832, 4.627, 13.9], [6.025, 0.85, 13.852], [7.122, 0.737, 7.221], [2.515, 6.272, 6.118], [0.587, 4.054, 7.742], [8.856, 9.847, 17.637], [10.376, 8.743, 15.69], [3.459, 5.565, 10.12], [2.121, 0.061, 5.818], [1.067, 1.28, 6.153], [6.551, 4.814, 11.191], [4.037, 5.784, 5.642], [10.129, 0.573, 5.818], [2.169, 0.206, 10.23], [3.575, 5.255, 8.57], [0.416, 9.106, 7.243], [7.858, 4.374, 12.25], [7.108, 8.424, 6.822], [7.944, 8.272, 13.725], [5.492, 5.781, 6.455], [1.964, 9.177, 6.693], [7.513, 8.536, 11.015], [5.45, 8.177, 12.607], [1.657, 3.068, 8.458], [7.347, 8.009, 8.381], [1.746, 1.496, 11.127], [7.08, 6.056, 10.283], [6.373, 9.893, 6.663], [3.131, 6.849, 12.292], [2.585, 4.274, 12.316], [0.281, 7.39, 10.682], [0.985, 2.749, 5.444], [1.237, 5.369, 5.57], [5.756, 2.262, 13.204], [6.233, 7.219, 6.189], [6.572, 4.59, 6.129], [0.334, 4.105, 6.141], [6.812, 10.414, 12.77], [0.351, 9.792, 19.283], [2.238, 8.213, 21.736], [0.475, 3.28, 23.551], [3.987, 7.099, 22.022], [5.732, 5.693, 21.537], [0.371, 4.575, 19.044], [3.939, 1.182, 19.972], [7.491, 0.473, 23.488], [5.725, 0.485, 19.356], [3.983, 3.284, 23.549], [0.481, 0.47, 23.494], [3.98, 1.848, 22.024], [9.22, 7.257, 17.97], [0.487, 7.096, 22.029], [9.32, 5.841, 19.433], [7.479, 3.282, 23.547], [7.455, 6.96, 19.9], [4.169, 7.483, 15.784], [0.486, 1.741, 19.813], [6.067, 3.255, 16.396], [9.229, 4.432, 23.124], [9.058, 2.286, 18.244], [5.824, 5.489, 19.418], [2.225, 0.436, 21.539], [9.18, 0.501, 19.354], [1.099, 6.015, 14.484], [0.458, 2.928, 17.774], [2.229, 4.431, 23.124], [2.11, 0.574, 19.277], [5.731, 2.964, 21.729], [0.391, 8.548, 17.663], [3.979, 5.723, 23.49], [0.477, 1.846, 22.022], [3.993, 8.531, 23.551], [7.387, 8.365, 18.325], [7.78, 4.484, 19.243], [5.732, 4.433, 23.118], [7.486, 8.532, 23.549], [5.737, 8.216, 21.727], [6.033, 6.913, 15.759], [0.5, 6.985, 19.953], [9.23, 5.692, 21.543], [2.155, 5.87, 19.292], [0.212, 3.386, 13.839], [9.24, 9.684, 23.12], [9.24, 8.214, 21.735], [2.141, 0.372, 14.648], [2.953, 4.74, 17.843], [5.423, 9.198, 18.408], [0.492, 8.529, 23.556], [6.929, 8.597, 16.233], [4.305, 3.11, 17.253], [0.497, 1.473, 14.437], [7.482, 1.848, 22.018], [5.74, 9.681, 23.119], [7.507, 9.8, 19.723], [4.022, 6.538, 19.829], [5.734, 0.439, 21.537], [7.478, 5.725, 23.496], [7.487, 7.099, 22.023], [3.983, 0.473, 23.492], [2.228, 2.96, 21.739], [9.235, 0.439, 21.532], [2.223, 5.688, 21.541], [2.362, 9.716, 17.746], [2.295, 2.096, 17.912], [5.119, 3.761, 18.948], [6.235, 6.464, 17.646], [0.481, 5.721, 23.501], [2.238, 9.682, 23.124], [7.318, 1.797, 19.84], [9.229, 2.966, 21.731], [3.048, 9.308, 12.752], [0.055, 1.539, 16.294], [10.057, 7.546, 13.948], [6.628, 5.483, 14.508], [1.704, 7.029, 17.636], [4.184, 9.704, 16.713], [9.206, 5.468, 14.333], [8.829, 2.079, 12.324], [6.886, 0.947, 15.234], [4.294, 3.794, 13.358], [3.678, 4.078, 15.406], [4.881, 1.079, 17.532], [0.441, 4.35, 16.288], [7.921, 2.992, 19.014], [2.644, 5.863, 16.034], [8.029, 3.145, 14.483], [9.349, 0.6, 13.884], [7.005, 2.535, 15.512], [8.505, 9.973, 15.516]]}, "structure_after_r2SCAN": {"cell_angstrom": [10.5, 10.5, 29.0], "elements": "Si O Si O O O O O O Si O O Si O O O Si O O O Si O O O Si O O O O O Si O Si Si Si Si Si Si O O O O O Si Si O O O Si O O Si O Si Si O O Si O Si O O O O Si O O O O O Si O O O O Hf O O O O Hf O O Hf O Hf Hf O O O O O Hf O Hf O Hf O Hf Hf Hf O Hf O Hf O Hf O Hf O O Hf O O Hf O Hf O O O O O O Hf Hf Hf Hf O O O O Hf O O O O O O O O O Hf O O O O Yb O O Yb O Yb O Yb O O O Be Yb O O Be Yb", "tags": "1101011001111011100000001111101011110001110010010010100110011011100100011222211212221212111121121112121222112221121122111211122112222222111122121111111111111111111", "positions_angstrom": [[-0.185, 4.841, 14.436], [4.318, 0.329, 14.232], [9.562, 9.841, 6.731], [0.82, 6.018, 11.051], [8.583, 8.67, 6.123], [0.279, 1.458, 11.98], [2.808, 1.476, 12.258], [3.155, 3.699, 8.286], [9.185, 4.072, 6.026], [2.355, 5.612, 11.425], [3.816, 8.716, 10.46], [10.434, 8.359, 12.036], [7.733, 7.49, 9.85], [2.905, 9.26, 8.019], [1.312, 8.222, 9.786], [6.068, 3.541, 10.2], [2.512, 9.265, 9.597], [1.441, 1.63, 7.722], [7.373, 2.01, 6.206], [2.531, 6.176, 7.736], [7.741, 3.559, 6.657], [5.068, 5.57, 8.016], [2.299, 7.861, 5.796], [6.284, 1.317, 8.477], [2.932, 0.295, 13.361], [1.485, 2.758, 10.047], [9.328, 7.308, 9.896], [5.196, 5.281, 11.954], [8.029, 1.841, 10.42], [8.574, 0.166, 7.748], [6.735, 8.89, 12.476], [7.752, 3.458, 8.313], [3.758, 8.231, 12.011], [7.014, 2.487, 9.385], [7.483, 4.778, 13.883], [5.739, 1.048, 13.812], [7.122, 0.737, 7.221], [2.515, 6.272, 6.118], [0.587, 4.054, 7.742], [8.273, 10.097, 17.3], [9.988, 9.019, 15.501], [3.287, 5.592, 10.093], [2.121, 0.061, 5.818], [1.067, 1.28, 6.153], [6.422, 4.865, 11.075], [4.037, 5.784, 5.642], [10.129, 0.573, 5.818], [2.022, 0.203, 10.164], [3.575, 5.255, 8.57], [0.416, 9.106, 7.243], [7.607, 4.418, 12.244], [7.108, 8.424, 6.822], [7.759, 8.364, 13.618], [5.492, 5.781, 6.455], [1.964, 9.177, 6.693], [7.217, 8.573, 10.98], [5.245, 8.204, 12.754], [1.657, 3.068, 8.458], [7.347, 8.009, 8.381], [1.603, 1.491, 11.066], [7.062, 6.058, 10.198], [6.373, 9.893, 6.663], [3.008, 6.854, 12.304], [2.466, 4.3, 12.306], [0.212, 7.503, 10.713], [0.985, 2.749, 5.444], [1.237, 5.369, 5.57], [5.484, 2.432, 13.105], [6.233, 7.219, 6.189], [6.572, 4.59, 6.129], [0.334, 4.105, 6.141], [6.522, 10.483, 12.822], [-0.345, 10.215, 18.986], [1.531, 8.602, 21.283], [-0.232, 3.668, 23.098], [3.28, 7.488, 21.57], [5.026, 6.082, 21.084], [-0.314, 4.955, 18.671], [3.275, 1.572, 19.56], [6.784, 0.862, 23.035], [5.062, 0.774, 18.965], [3.276, 3.672, 23.096], [-0.226, 0.859, 23.041], [3.274, 2.237, 21.572], [8.516, 7.521, 17.53], [-0.22, 7.485, 21.576], [8.577, 6.128, 18.991], [6.772, 3.671, 23.094], [6.756, 7.332, 19.478], [3.604, 7.77, 15.396], [-0.223, 2.143, 19.385], [5.846, 3.327, 16.742], [8.522, 4.821, 22.671], [8.346, 2.648, 17.706], [5.127, 5.928, 18.994], [1.518, 0.825, 21.086], [8.462, 0.903, 18.902], [0.789, 6.095, 14.103], [-0.177, 3.251, 17.511], [1.522, 4.82, 22.671], [1.441, 0.93, 18.907], [5.024, 3.353, 21.276], [-0.234, 8.8, 17.538], [3.272, 6.112, 23.038], [-0.23, 2.235, 21.569], [3.286, 8.92, 23.098], [6.73, 8.706, 17.906], [7.065, 4.848, 18.74], [5.025, 4.822, 22.665], [6.78, 8.921, 23.096], [5.03, 8.605, 21.275], [5.475, 7.27, 15.297], [-0.204, 7.436, 19.449], [8.523, 6.081, 21.09], [1.482, 6.226, 18.897], [-0.164, 3.437, 13.629], [8.533, 10.073, 22.667], [8.533, 8.603, 21.283], [1.876, 0.431, 14.574], [2.355, 5.035, 17.605], [4.786, 9.477, 18.039], [-0.215, 8.918, 23.104], [6.337, 8.928, 15.817], [3.755, 3.357, 17.128], [0.216, 1.563, 14.34], [6.775, 2.237, 21.565], [5.033, 10.07, 22.666], [6.846, 10.156, 19.292], [3.323, 6.971, 19.422], [5.027, 0.828, 21.084], [6.771, 6.114, 23.043], [6.78, 7.488, 21.57], [3.276, 0.862, 23.04], [1.521, 3.349, 21.286], [8.528, 0.828, 21.08], [1.516, 6.077, 21.088], [1.714, 9.967, 17.556], [1.715, 2.486, 17.632], [4.423, 4.163, 18.777], [5.565, 6.825, 17.193], [-0.226, 6.11, 23.048], [1.531, 10.07, 22.672], [6.615, 2.147, 19.354], [8.522, 3.355, 21.278], [2.833, 9.332, 12.751], [-0.32, 1.69, 16.143], [9.84, 7.707, 13.834], [6.19, 5.619, 14.344], [1.126, 7.321, 17.224], [3.462, 9.93, 16.395], [8.874, 5.645, 14.152], [8.765, 2.323, 12.221], [6.573, 1.188, 15.189], [4.218, 4.072, 13.354], [3.484, 4.347, 15.346], [4.156, 1.315, 17.162], [0.123, 4.556, 15.978], [6.965, 3.339, 18.237], [2.192, 6.101, 15.777], [7.682, 3.403, 14.648], [9.03, 0.835, 13.738], [6.738, 2.702, 15.695], [8.095, 10.112, 15.195]]}, "run_times": ["melt and quench of 2 cells with the learned potential PET-MAD, 64 runs (163 atoms): 3,358 to 9,322 s each on 4 vCPUs (AMD EPYC).", "r²SCAN relaxation in VASP, 128 runs (163 atoms): 1,114 to 22,033 s each on 16 vCPUs (AMD EPYC, Intel Xeon).", "HSE06 single point in VASP, 4 runs (163 atoms): 1,211 to 2,397 s each on 16 vCPUs (AMD EPYC, Intel Xeon)."]}